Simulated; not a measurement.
{"material": "amorphous Ti₆₈Nb₁₈Al₁₄ oxide", "nominal_atomic_percent": {"Al": 4.64, "Nb": 5.96, "O": 66.89, "Ti": 22.52}, "how_its_cells_were_made": "The learned potential PET-MAD-S 1.6 cooled 6 melts of about 98 atoms (starting temperature 3000 to 3300 K) at 67 to 73 K/ps, with its pressure corrected to DFT's, to 45% of their starting temperature, and then to 300 K in a few ps. VASP, in r²SCAN+rVV10 without spin, then relaxed each glass's atoms and volume at 0 K. Springs kept the hot anions from pairing. So fast a quench leaves more disorder than a real glass has, and the composition may really crystallise or unmix.", "cell": "Number 4 of 6. One cell's values scatter about the glass's.", "atoms_in_the_cell": {"Al": 5, "Nb": 7, "O": 69, "Ti": 22}, "structure": {"method": "A learned potential's quench, last relaxed in r²SCAN+rVV10 by our DFT code.", "cubic_cell_side_angstrom": 10.744, "positions_angstrom": {"Al": [[0.61, 8.44, 1.09], [0.95, 0.64, 0.38], [7.62, 4.51, 5.79], [8.78, 4.8, 0.1], [5.23, 8.64, 0.0]], "Nb": [[5.8, 1.78, 7.19], [9.63, 8.8, 3.58], [8.51, 1.25, 10.04], [2.82, 2.16, 8.87], [2.31, 4.94, 7.51], [0.95, 8.16, 8.54], [8.48, 8.36, 0.06]], "O": [[5.74, 2.96, 1.24], [0.79, 4.5, 2.14], [6.56, 6.09, 7.26], [1.5, 1.91, 1.41], [5.93, 10.58, 7.74], [10.13, 7.1, 7.89], [1.51, 1.05, 9.51], [7.89, 4.66, 1.8], [6.64, 2.03, 3.53], [6.83, 5.2, 4.39], [1.71, 9.9, 1.06], [1.64, 7.48, 6.53], [0.6, 7.99, 2.87], [4.58, 2.01, 5.58], [5.33, 8.32, 8.93], [7.89, 7.77, 8.91], [4.16, 5.9, 7.76], [1.34, 6.79, 0.9], [10.53, 4.73, 10.41], [10.14, 1.0, 5.51], [3.17, 8.75, 3.61], [6.46, 1.75, 9.28], [3.79, 2.99, 3.36], [7.13, 1.29, 6.02], [7.97, 10.08, 9.64], [4.3, 7.15, 5.19], [6.57, 8.43, 6.3], [9.28, 1.52, 8.33], [4.7, 0.51, 1.93], [10.1, 8.25, 5.27], [4.56, 3.29, 8.04], [2.22, 2.84, 7.01], [3.96, 8.94, 6.82], [10.72, 8.46, 10.11], [1.45, 2.59, 4.25], [2.61, 9.0, 9.08], [5.36, 5.88, 2.09], [5.36, 5.07, 10.11], [7.99, 4.94, 9.19], [2.98, 4.36, 0.98], [6.1, 7.84, 3.47], [7.24, 1.0, 0.91], [8.67, 3.29, 5.14], [9.03, 2.01, 2.85], [2.18, 3.97, 9.24], [9.6, 9.02, 1.46], [2.74, 0.5, 3.43], [5.29, 10.45, 4.42], [8.8, 6.6, 0.35], [3.92, 2.16, 10.38], [1.77, 6.34, 9.02], [0.4, 9.81, 7.76], [4.8, 10.32, 10.3], [6.72, 3.6, 7.06], [8.56, 2.98, 0.15], [8.57, 7.24, 3.23], [8.56, 9.9, 6.95], [0.63, 5.03, 6.94], [8.84, 5.71, 6.27], [2.94, 6.06, 3.19], [0.35, 5.84, 4.43], [4.15, 8.34, 1.4], [6.78, 8.4, 0.74], [3.82, 0.84, 7.87], [1.79, 10.16, 5.53], [9.98, 0.62, 0.16], [0.0, 10.48, 3.31], [8.12, 10.0, 4.04], [3.08, 4.77, 5.68]], "Ti": [[7.23, 9.33, 7.99], [2.71, 8.61, 5.51], [1.05, 0.64, 4.36], [5.65, 4.75, 8.33], [7.18, 6.06, 2.91], [5.06, 7.29, 6.8], [9.93, 0.26, 7.17], [10.55, 6.51, 5.98], [3.0, 3.07, 5.28], [4.13, 9.83, 8.5], [8.45, 1.68, 4.6], [2.05, 3.2, 2.42], [1.42, 5.22, 10.62], [6.54, 9.24, 4.6], [8.41, 6.24, 8.06], [5.49, 1.29, 0.13], [4.94, 1.43, 3.63], [1.19, 6.17, 2.84], [7.66, 2.65, 1.9], [4.8, 4.49, 0.96], [4.31, 7.28, 3.06], [3.27, 10.04, 2.2]]}}, "density": {"method": "The volume that VASP's r²SCAN+rVV10 gave after the learned potential's quench.", "known_error": "It was 4% from the measured density (root mean square) in 45 oxide glasses and dense films.", "g_per_cm3": 3.94}, "thermal_conductivity": {"method": "Calculated by the harmonic theory of Allen and Feldman, in r²SCAN+rVV10 without spin, by our plane-wave PAW DFT code. That relaxed the cell's atoms again at its volume, to 0.003 eV/Å, and found its force constants by perturbation theory, at 500 eV and Γ. They were interpolated to 4×4×4 wavevectors, with the long-ranged forces of the Born charges. A mode's diffusivity sums its couplings to the others by the heat flux, and we gave that sum's delta function a Gaussian's standard deviation of 1.2 meV, which is four spacings of the lower half of the modes. The modes have Bose–Einstein statistics, and the structure is frozen at every temperature. Anharmonicity, the long free paths of sound waves, any electrons' heat and a film's interfaces are left out.", "known_error": "It usually reads low, and it failed its check on films. For about 55 bulk oxide glasses at room temperature, it gave a median 0.8 of the measured value, and 0.65 to 1.1 for eight in ten. About a quarter of those were measured as diffusivities, which we multiplied by our own heat capacities. For 19 oxide and nitride films the median was 0.8 too, but that range was 0.5 to 1.6, and it predicted the changes between one laboratory's films no better than assuming none. In–Zn and In–Ga–Zn oxides read 0.45 to 0.75, and no oxide of Hf or Zr could be checked. Other temperatures are nearly unchecked, and the cold values can be much lower still, as Si₃N₄'s was at 100 K.", "at_300_k_w_per_m_k": 1.06, "along_x_y_and_z_at_300_k_w_per_m_k": [1.02, 1.05, 1.12], "by_temperature_w_per_m_k": {"100 K": 0.48, "150 K": 0.7, "200 K": 0.861, "250 K": 0.978, "300 K": 1.06, "400 K": 1.17, "500 K": 1.24, "600 K": 1.27}}, "dielectric_response": {"method": "Perturbation theory in r²SCAN+rVV10 by our DFT code, on a shifted 2×2×2 mesh, with the ions' part from the harmonic modes at Γ. One soft mode can dominate that part in a cell.", "known_error": "These weren't themselves checked against measurements. In 356 oxide cells both constants were a median 2% above those of a method in VASP, whose static constant erred by about 25% against measured oxides. That one was 1.6 to 1.8 times too high for five of nine films with much La or Zr, and only 0.4 to 0.6 of the four highest measured constants, those of Nb₂O₅, SrTa₂O₆, LaLuO₃ and a bismuth borate.", "electronic_dielectric_constant": 4.81, "static_dielectric_constant": 24.1, "mean_born_charges_e": {"Al": 3.51, "Nb": 6.32, "O": -2.49, "Ti": 5.01}}, "run_times": ["r²SCAN+rVV10 relaxation, perturbation theory with a field and Allen–Feldman sums in our DFT code (103 atoms): 420 s on 16 vCPUs (AMD EPYC)."]}